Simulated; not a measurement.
{"formula": "CaY2S4", "space_group": "Fd-3m", "property": "relaxed structure and formation energy", "method": {"name": "r²SCAN+rVV10", "program": "dft"}, "notes": ["A learned potential took the relaxation's first steps, and DFT finished it. No distortion of lower symmetry was looked for, except any that an order of spins or orbitals brings, so the crystal may be unstable against one.", "The hull is built from a list of measured and predicted phases of these elements, in the same method. Most of those were relaxed by a learned potential and then loosely by DFT, which in a few left the potential's cell as it was.", "In our tests the cohesive energies of 22 transition metals missed by 0.4 eV per atom on average, and a compound carries its elements' errors in proportion.", "The gap in r²SCAN+rVV10 is typically 20 to 30% too narrow, by our tests."], "values": {"formation_energy_eV_per_atom": -2.381, "energy_above_hull_meV_per_atom": 63, "cohesive_energy_eV_per_atom": 5.7, "band_gap_eV": 2.88, "gap_is_direct": true, "least_direct_gap_eV": 2.88, "density_g_per_cm3": 3.07, "volume_Å3_per_atom": 26.76, "magnetic_order": "none", "dimensions_of_bonding": 3, "is_polar": false, "nearest_neighbours_Å": {"Ca–S": 2.69, "Y–S": 2.74}, "neighbours": {"Ca": "4 S at 2.69 Å [CaS₄ tetrahedron]", "Y": "6 S at 2.74 Å [YS₆ octahedron, angles 85 to 95°]", "S": "1 Ca at 2.69 Å and 3 Y at 2.74 Å"}, "lowest_mixture_of_other_formulas": [{"formula": "Y2S3", "space_group": "Pnma", "share_of_atoms": 0.714, "formation_energy_eV_per_atom": -2.427, "structure_is_from": "the Materials Project"}, {"formula": "CaS", "space_group": "Fm-3m", "share_of_atoms": 0.286, "formation_energy_eV_per_atom": -2.485, "structure_is_from": "the Materials Project"}], "energy_above_that_mixture_meV_per_atom": 63}, "measured": ["Measured on CaY2S4 (Yb3S4 type, Pnma): density 3.48 g/cm³ (low-temperature modification, X-ray)."], "structure": {"origin_choice": 2, "cell": {"a": 11.443}, "sites": [["Ca", "8a", 0.125, 0.125, 0.125], ["Y", "16d", 0.5, 0.5, 0.5], ["S", "32e", 0.2608, 0.2608, 0.2608]], "relaxed_in": "r²SCAN+rVV10", "before_relaxation": {"source": "a calculated one from the Open Quantum Materials Database", "space_group": "Fd-3m", "origin_choice": 2, "cell": {"a": 11.5}, "sites": [["Ca", "8a", 0.125, 0.125, 0.125], ["Y", "16d", 0.5, 0.5, 0.5], ["S", "32e", 0.2609, 0.2609, 0.2609]]}}, "notes_on_the_results": {"notes": ["Through its 4 S, Ca shares corners with 12 Y. Through its 6 S, Y shares edges with 6 Y, and corners with 6 Ca.", "The formation energy is relative to fcc Ca, hcp Y (ferromagnetic in r²SCAN+rVV10, unlike the real metal; the moments lower that metal by about 40 meV per Y atom) and orthorhombic S₈.", "Another structure of this formula, one from the Materials Project in space group Pnma, lies 63 meV per atom below the crystal. That structure has a formation energy of −2.444 eV per atom and 23.5 Å³ per atom, and is listed with 28 atoms in its primitive cell. On its own mesh of k-points, that structure's gap is 1.9 eV in r²SCAN+rVV10. The Materials Project or the COD lists a sample in that space group.", "The Y₂S₃ in the mixture lies 10 meV per atom below a measured form, which is in space group P2_1/m (COD 4030479).", "No moments survive from a start with parallel spins.", "The band gap is direct, at Γ."], "on_the_method": {"known_error": "On compounds with a large volume per atom in our tests, it missed measured formation enthalpies by 0.06 eV per atom and volumes by 1.7% on average. Its competing phases and elements may have used any of our builds. Put on one zero, their energies agreed within 0.13 meV per atom in nine of ten, but about one magnetic run in fifty ended in another state."}}, "run_times": {"relaxation_and_ground_state": ["The learned potential PET-MAD, first guess at the structure, which DFT may not use (14 atoms): 12 s on 4 vCPUs (Intel Xeon).", "r²SCAN+rVV10 single point, 2 runs (14 atoms): 8 s (5×5×5 k-mesh) and 15 s (3×3×3 k-mesh, spin-polarised) on 4 vCPUs (Intel Xeon).", "r²SCAN+rVV10 relaxation (14 atoms, 3×3×3 k-mesh, 4 steps): 8 s on 4 vCPUs (Intel Xeon).", "r²SCAN+rVV10 single point with band energies, 2 runs (14 atoms, 3×3×3 k-mesh): 8 s (bands at 10 k-points) and 14 s (bands at 22 k-points) on 4 vCPUs (Intel Xeon).", "Together these used 4.3 vCPU-minutes."]}}